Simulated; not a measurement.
{"formula": "MgRuGa2", "space_group": "Cmcm", "property": "electric field gradients and quadrupole couplings", "method": {"name": "r²SCAN", "program": "dft", "known_error": "In our tests on 74 crystals, 83 quadrupole couplings of various elements lay typically 10% from the measured ones, and within 25% four times in five, though small ones can be far off."}, "notes": ["The gradients are for atoms at rest. Vzz is the tensor's principal value of largest size. A coupling is the size of eQVzz/h, for the isotope's tabulated quadrupole moment Q (Stone, IAEA, INDC(NDS)-0833, 2021)."], "caution": "Some of these results are doubtful; see the notes after them.", "structure": {"cell": {"a": 3.256, "b": 9.857, "c": 8.051}, "sites": [["Mg", "4c", 0, 0.0442, 0.25], ["Ru", "4c", 0, 0.7658, 0.25], ["Ga", "8f", 0, 0.3589, 0.0384]], "relaxed_in": "r²SCAN", "starting_structure": "a calculated one from the Alexandria database"}, "values": {"sites": {"Mg": {"Vzz_1e21_V_per_m2": -2.57, "asymmetry": 0.63, "isotope": "25Mg", "quadrupole_coupling_size_MHz": 12.4, "highest_NQR_line_MHz": 3.47}, "Ru": {"Vzz_1e21_V_per_m2": 1.84, "asymmetry": 0.47, "isotope": "101Ru", "quadrupole_coupling_size_MHz": 20.4, "highest_NQR_line_MHz": 5.89}, "Ga": {"Vzz_1e21_V_per_m2": -8.61, "asymmetry": 0.61, "Vzz_axis": "at 44° to its shortest bond (to Ru)", "isotope": "69Ga", "quadrupole_coupling_size_MHz": 35.6, "highest_NQR_line_MHz": 18.9}}}, "ground_state": {"method": "r²SCAN", "program": "dft", "energy_above_hull_meV_per_atom": 72, "magnetic_order": "none"}, "notes_on_the_results": {"notes": ["By Löwdin's projections, Ga's p orbital along the axis of Vzz holds 0.92 electrons, and the two across it 0.71 each on average. These counts move charge from anions to cations, so they compare only between sites with like neighbours, and to about 0.03 electron. In our tests such counts followed large changes of a gradient, but not always those of about 10%.", "At Mg and Ru, a coarser mesh of k-points may change the gradient by up to a quarter, or by 0.04 × 10²¹ V/m² where it is small.", "The remaining notes are on the crystal's structure and ground state.", "The crystal lies 72 meV per atom above another structure of this formula, one built by analogy with a form of MgCoGa₂, in space group P2_1/c."]}, "run_times": {"this_property": ["r²SCAN single point with electric field gradients, 2 runs (8 atoms): 18 s (1,500 k-points) and 33 s (3,024 k-points) on 16 vCPUs (Intel Xeon).", "r²SCAN single point (8 atoms, 648 k-points): 33 s on 4 vCPUs (Intel Xeon).", "Together these used 16 vCPU-minutes."]}}